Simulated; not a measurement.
{"film": "Mo", "face": "Mo(110)", "precursor": "MoO2I2", "co_reactants": ["Zn(C2H5)2"], "about": "A calculated cycle of thermal atomic layer deposition (ALD), in growth on one face of the film itself, so it says nothing of nucleation on another material. Its values are calculated, and use a measurement only where they say so. The precursor and the process may never have been tried, and volatility wasn't calculated. * marks an adsorbed species, (g) a gas and (s) a solid. Formulas show which atoms are joined, and no multiple bonds.", "caveat": "In rev-vdW-DF2's tests of this slab with Cl, CO and an adatom, a finer k-mesh than the energies' moved an energy of adsorption by up to 0.03 eV (1.5%), a wider cell (where the site was the same) by 0.02 eV (0.8%), and more held layers by 0.02 eV (0.9%), where the percentages are of those energies' mean size.", "series": ["Thermal ALD on Mo(110) with Zn(C2H5)2, in which the metal's precursor changes", "Thermal ALD on Mo(110) from MoO2I2, in which the co-reactant changes", "Thermal ALD from MoO2I2 and Zn(C2H5)2, in which the film or its face changes"], "conditions": "MoO2I2 at 10 Pa for 2 s, then Zn(C2H5)2 at 100 Pa for 10 s, each followed by 5 s in vacuum.", "method": {"slab": "The slab was cut from the crystal at rev-vdW-DF2's lattice (a = 3.149 Å), and is 6.7 Å thick, with its lowest 50% of atoms held.", "dft": "Plane-wave PAW DFT in our DFT code. Each adsorbed fragment and each step was calculated alone on a slab about 11 to 14 Å wide. Learned potentials proposed poses and paths, and rev-vdW-DF2 gave the structures and the adsorbates' harmonic vibrations. r²SCAN+rVV10, optB88-vdW and RPBE are single points on those. optB88-vdW is close kin to rev-vdW-DF2, so their agreement shows little. RPBE has no dispersion, and can leave a molecule unbound on those structures, which acts as a false barrier to its landing, so its kinetics means little for bulky precursors.", "network": "The steps were listed by rule: the loss of each ligand, the scissions of small fragments, chosen transfers of H and of ligands, and the ways to volatile products. A step outside that list may be faster. A metal complex or silane that any of our cycles doses is taken only in the pose in which it lands, even where a step makes it on the face. Some have a form that is lower by 0.2 to about 2 eV, so such a step can be far too slow. No step here joins C* to C2*, which can matter. The co-reactant by itself runs on all this cycle's steps, which depend on the precursor's ligands, so its own deposit, and whether growth counts as self-limited, can differ greatly between cycles on one face.", "rates": "Harmonic transition-state theory, on the adsorbates' own modes less a saddle's lowest, with those under 50 cm⁻¹ raised to that, and ideal gases with their full entropy. There's no tunnelling, and equivalent paths count once. Diffusion and a molecule's landing in its adsorbed state are assumed to have no barrier. An atom joins or leaves a solid, with no barrier, as a bare adatom. On a flat face a lone one usually lies well above the solid, so the last ligand may leave more easily at a real step or island. A metal atom can also do so with one of the face's O, as at a kink, and in a further run with one halogen. Either can give etching, which may or may not be real. Where DFT's layers of a compound film's own elements, or of Al or Zn, gather into islands, atoms also pass straight between those and the solids, which can speed etching as well as growth, though a step's values are a lone adatom's. Other atoms first have to leave theirs.", "simulation": "Our own mean-field rate equations, with 15 sites a nm² and nothing fitted to measurements, ran from the clean face for up to 100 cycles. Residues can go on building up for thousands, so even a growth that isn't marked as still changing may later fall, or stop. By-products never return, one with a metal, Si or B but no C or H leaves no faster than its vapour pressure in that functional allows (where it isn't also a reactant, and the calculated solids and 100 Pa of O2 can make it up; RPBE's is often many powers of ten above the others', and can give false etching), and the face keeps its structure. In a cycle, residues stay on top and block the face, and a solid that their chemical potentials favour is only noted. The precursor was also run by itself, on the steps that all its cycles on this face share, and once more with its metal's carbides, nitrides, oxides and phosphides free to grow and one atomic layer of the film within reach. Any carbon of its own can also become graphite, with no barrier, in a third such run, and in no other. In those three its own O, and its N except on a nitride, are crowded as its other fragments are. No other solid has a surface of its own, so the model can miss the growth of an oxide that ends a real window. The cycles ended sooner only where they repeated exactly, or were very slow to integrate. Any others are marked as still changing if their deposit varied by over 5% plus 0.005 atoms a nm² in the last 30, unless they swing. A swing's mean can depend on the time steps. Bare foreign adatoms that are under 1e-20 a site name no solid, unless the face also holds islands of them, or bare carbon chains. A gas whose solids weren't calculated is assumed to have another halide's vapour pressure: MoOI4 takes MoOBr4's. In rev-vdW-DF2 at 300 °C, 37 pairs of one metal's like chlorides, bromides and iodides, of which at least one was under 100 Pa, differed by a mean 0.8 powers of ten (6% of the free energy of vaporisation), and Mo's and Rh's fluorides by up to 4.", "crowding": "A fragment's binding weakens as in DFT's layers of it, or of one with the same two or more atoms other than H, and steeply beyond the densest, which a small cell can make too sharp for a large ligand. Any other, and NH3, is raised by the layer's spreading pressure times its van der Waals footprint, and if it's volatile by at most its binding. Any attraction in DFT's layers is left out, unless single atoms gather into islands. A gas with a calculated vapour pressure counts as volatile above 1e-4 Pa, a sharp switch that can itself start or stop the growth. Only this cycle's own layers lend their curves, so another cycle on this face may crowd the same fragment differently. A molecule that may lie on top of the layer takes almost no room, so one that evaporates slowly can pile up past a layer. A metal complex's saddle is raised as its reactants are, and any other by the mean of its two sides. There are no hydrogen bonds between unlike species, so NH3 and H2O are hindered too much. In 5678 of our rev-vdW-DF2 calculations of a fragment or a saddle in a layer of another, made after this rule was chosen, the mean rise was 0.52 eV, and 0.80 eV by this rule, whose mean error was 0.50 eV (77% of the rises' mean size). 40% of those layers were of O, CO, Cl or F, and 75% on pure metals. A full layer can jam, since a step's products need their whole size in it, which can give a false lack of growth. Growth can be very sensitive to those sizes: making one residue 7% smaller cut one cycle's a hundredfold, and giving fragments that differ only in H their own sizes, in place of one, moved some onsets by over 200 K, in several functionals alike. The model also assumes that H crowds only H, that bare metal atoms crowd only each other, that a co-reactant's own O, N, halogen, Si, B, Al or Zn species crowd only each other (but for O beside a halide or oxide precursor), and that all the rest crowd each other. In DFT's layers those groups do crowd each other. The assumption stands in for a real layer's defects and for reactions on top of it, so the groups' amounts can add up to more than a real face holds. One further run has a single group."}, "checks_against_measurements": ["This model missed our pass mark against published processes (70% of each outcome right, and temperatures within 50 K, better than guessing their median and 75% in order). So did an earlier version, whose cases guided its changes. It ran at its own doses, on flat faces, and is fitted to no case, but wasn't built blind to any. Growth counted, self-limited or not, at any temperature that the paper tried, unless one foreign solid stayed favoured. The figures are rev-vdW-DF2's. Its new cases are too few for a pass. Of 6 processes that grew the metal, it grew it in 3, but all of those are just old cases with one more dose. In 6 that grew an oxide or a nitride, it grew no metal, but nothing else either. For 7 precursors, its temperatures of decomposition were a mean 219 K from the published ones (42% of the absolute temperature; +162 K with its sign), or 120 K (23%; +40 K) if their carbon can become graphite, against 85 K for guessing their median. Many of the published ones are only upper bounds, and one is disputed. On the old cases, which are no test of the changes, it grew the metal in 19 of the 24 that did (RPBE in 4, and rev-vdW-DF2 in 2 if every adsorbate crowds every other), and wrongly in 3 of the 11 that didn't. It was off by 78 K (16%; +58 K) in 18 lowest reported temperatures of growth, against 47 K for guessing, and by 267 K (50%; +255 K) in 8 of decomposition, or 126 K (24%; +37 K) with graphite, against 86 K. Temperatures outside 50 to 650 °C count as those ends, and without graphite 9 of the 15 precursors didn't decompose below 650 °C. Most of the processes that grew the metal burn the ligands of Ru, Rh or Ir, and none confirms the model's growth from a chloride, or of a silicide or an aluminide.", "Against the tabulated enthalpies of 26 whole reactions of 12 precursors (halides, carbonyls and RuO₄), for each molecule of precursor, the mean absolute error was 1.57 eV (47% of the mean size) in rev-vdW-DF2, 1.59 (47%) in r²SCAN+rVV10, 1.94 (57%) in optB88-vdW and 1.76 (52%) in RPBE. Every one was too far uphill in every method, so the methods' spread doesn't show this error. VASP repeated three of them in all but RPBE, and was a further 0.05 to 0.36 eV uphill (2% to 13% of the error). In rev-vdW-DF2, 93 differences between them of over 0.3 eV (5.1 on average) were 15% off, and 95% had the right sign. So rev-vdW-DF2 missed our pass mark (0.5 eV and 15%). For 3 that burn two precursors' ligands, the mean absolute error was 5.53 eV (8.9% of the mean size) in rev-vdW-DF2, 4.46 (7.1%) in r²SCAN+rVV10, 5.67 (9.1%) in optB88-vdW and 4.88 (7.8%) in RPBE. So rev-vdW-DF2 missed our pass mark (the same).", "Against 15 barriers of small molecules on Ru, Rh, Ir and NiAl, derived from measurements (three are those of functionals that match molecular beams, one of them RPBE), the mean absolute error was 0.41 eV (46% of the mean size) in rev-vdW-DF2, 0.50 (55%) in r²SCAN+rVV10, 0.35 (39%) in optB88-vdW and 0.16 (18%) in RPBE. On average rev-vdW-DF2 put the 7 from the gas 0.56 eV (77%) too low, the 5 splittings on the surface 0.29 eV (31%) too low and the 3 recombinations 0.28 eV (22%) too high. In rev-vdW-DF2, 29 differences between them of over 0.2 eV (0.87 on average) were 58% off, and 86% had the right sign. So rev-vdW-DF2 missed our pass mark (0.2 eV and 25%, with differences under 50% off and 85% right in sign). RPBE met it. Trends between faces are barely tested. No measured case had a halogen, a precursor or a large ligand, or was on Mo or a silicide.", "Against 9 binding energies of H, O and small molecules on Ru, Rh and Ir, derived from measurements, the mean absolute error was 0.33 eV (29% of the mean size) in rev-vdW-DF2, 0.49 (43%) in r²SCAN+rVV10, 0.33 (29%) in optB88-vdW and 0.29 (25%) in RPBE. In rev-vdW-DF2, all of them were too strong. RPBE's error is mostly that of NH₃ and two alkanes, which it binds too weakly or not at all. In rev-vdW-DF2, 7 differences between them of over 0.2 eV (0.61 on average) were 25% off, and 100% had the right sign. So rev-vdW-DF2 missed our pass mark (0.2 eV and 25%, with differences under 50% off and 85% right in sign). Trends between faces are barely tested. No measured case had a halogen, a precursor or a large ligand, or was on Mo or a compound."], "this_network": {"fragments": 67, "steps": {"with a saddle": 109, "with no saddle on their lowest proposed path": 3, "with an estimated top": 7, "dropped, since a fragment of theirs falls apart by itself": 10, "left out for want of a value": 2}, "layers": 13, "left_out": ["MoI* + H* → Mo* + HI*", "ZnI* + H* → Zn* + HI*"]}, "how_steps_are_given": "Each functional's list is the reaction energy and the barrier (electronic, in eV), and log10 of the rate constant per second at 200, 300 and 400 °C. All are for the bare face, and count from reactants that lie apart, so crowding changes them. A rate is the constant times each reactant's coverage, and a landing's is for one site at its dose's pressure. The bonds and the prefactor are rev-vdW-DF2's, and the prefactor goes with the electronic barrier at 300 °C. The lists of fastest steps rank only scissions, chosen transfers and desorption, and not additions or most other reverse steps, which may be faster.", "cycle": {"simulation": "rev-vdW-DF2's at 400 °C", "outcome": "no growth of Mo, with solid C favoured", "route": "A closed route for one unit of film, which doesn't run at any useful rate. It's pieced together from the commonest steps in any of that simulation's cycles, with a preference for taking up a co-reactant and for ordinary by-products.", "net": {"reaction": "2 Zn(C2H5)2(g) + MoO2I2(g) → Mo(s) + 2 Zn(C2H5)I(g) + C2H4(g) + 2 CO(g) + 3 H2(g)", "electronic energy, and free energy at 200, 300 and 400 °C with each gas at 1 bar, in eV": {"rev-vdW-DF2": [3.11, -0.75, -1.41, -2.07], "r²SCAN+rVV10": [3.41, -0.45, -1.11, -1.77], "optB88-vdW": [3.12, -0.74, -1.4, -2.06], "RPBE": [3.05, -0.81, -1.47, -2.13]}, "by_other_methods": {"about": "Enthalpy at 298 K, partly from measurement. The gases and the solid's free atoms are in each method, in Gaussians, with rev-vdW-DF2's vibrations. The atoms condense by their elements' measured enthalpies of sublimation (CRC Handbook, 2000), and a compound forms from its elements in rev-vdW-DF2. It has no spin–orbit coupling, whose lowering of a heavy atom would put deposition further downhill. No rate or simulation uses it. Against the tabulated enthalpies of 12 reductions of gaseous halides and oxides by H₂, the mean absolute error was 0.46 eV (20% of the mean size) in ωB97M-V, 0.55 (23%) in ωB97M(2) and 0.35 (15%) in CCSD(T). So ωB97M-V missed our pass mark (0.5 eV and 15%). On the 26 reactions by which the slabs' methods were checked, the mean absolute error was 0.72 eV (21% of the mean size) in ωB97M-V, 0.85 (25%) in ωB97M(2) and 0.32 (9.4%) in CCSD(T). On the 3 that burn ligands, the mean absolute error was 1.68 eV (2.7% of the mean size) in ωB97M-V, 1.68 (2.7%) in ωB97M(2) and 0.32 (2.1%) in CCSD(T) (on the 1 that gave a value). No scored case had Rh or Ir.", "enthalpy_at_25_°C_eV": {"CCSD(T)": 0.82, "ωB97M(2)": 1.28}}}, "doses": [{"dose": "MoO2I2", "sum": "MoO2I2(g) + Zn* → Mo(s) + ZnI2* + 2 O*", "steps": [{"step": "MoO2I2(g) → MoO2I2*", "rev-vdW-DF2": [-6.28, 0.0, 3.6, 3.6, 3.5], "r²SCAN+rVV10": [-7.0, 0.0, 3.6, 3.6, 3.5], "optB88-vdW": [-6.14, 0.0, 3.6, 3.6, 3.5], "RPBE": [-4.01, 0.0, 3.6, 3.6, 3.5]}, {"step": "MoO2I2* → MoO2I* + I*", "rev-vdW-DF2": [-0.36, 0.35, 9.0, 9.6, 10.1], "r²SCAN+rVV10": [-0.3, 0.39, 8.6, 9.3, 9.8], "optB88-vdW": [-0.38, 0.29, 9.6, 10.2, 10.5], "RPBE": [-0.38, 0.33, 9.2, 9.8, 10.3], "bonds_at_the_saddle": "Mo–I 3.85 Å", "log10_prefactor": 12.7}, {"step": "MoO2I* → MoO2* + I*", "rev-vdW-DF2": [-0.18, 0.1, 11.1, 11.3, 11.4], "r²SCAN+rVV10": [-0.19, 0.12, 10.9, 11.1, 11.3], "optB88-vdW": [-0.18, 0.08, 11.4, 11.5, 11.6], "RPBE": [-0.21, 0.06, 11.5, 11.6, 11.7], "bonds_at_the_saddle": "Mo–I 4.12 Å", "log10_prefactor": 12.2}, {"step": "MoO2* → MoO* + O*", "rev-vdW-DF2": [0.02, 10.8, 11.1, 11.3], "r²SCAN+rVV10": [-0.01, 10.8, 11.1, 11.3], "optB88-vdW": [-0.01, 0.15, 11.0, 11.3, 11.5], "RPBE": [-0.07, 0.07, 11.8, 11.9, 12.0], "bonds_at_the_saddle": "Mo–O 3.15 Å", "log10_prefactor": 12.6}, {"step": "MoO* → Mo(s) + O*, as at a kink, with no saddle by assumption", "reaction_energy_eV": {"rev-vdW-DF2": -1.58, "r²SCAN+rVV10": -1.63, "optB88-vdW": -1.51, "RPBE": -1.52}}, {"step": "Zn* + I* → ZnI*", "rev-vdW-DF2": [0.25, 0.26, 9.7, 10.1, 10.5], "r²SCAN+rVV10": [0.28, 0.31, 9.1, 9.6, 10.0], "optB88-vdW": [0.25, 0.25, 9.8, 10.2, 10.5], "RPBE": [0.27, 0.27, 9.6, 10.0, 10.4], "bonds_at_the_saddle": "Zn–I 3.47 Å", "log10_prefactor": 12.4}, {"step": "ZnI* + I* → ZnI2*", "rev-vdW-DF2": [0.41, 0.43, 7.6, 8.4, 9.0], "r²SCAN+rVV10": [0.41, 0.45, 7.5, 8.3, 8.9], "optB88-vdW": [0.41, 0.44, 7.6, 8.4, 9.0], "RPBE": [0.46, 0.48, 7.1, 8.0, 8.6], "bonds_at_the_saddle": "Zn–I 3.62 Å", "log10_prefactor": 12.2}]}, {"dose": "Zn(C2H5)2", "sum": "2 Zn(C2H5)2(g) + ZnI2* + 2 O* → 2 Zn(C2H5)I(g) + Zn* + C2H4(g) + 2 CO(g) + 3 H2(g)", "steps": [{"step": "Zn(C2H5)2(g) → Zn(C2H5)2*", "times": "2", "rev-vdW-DF2": [-1.69, 0.0, 4.9, 4.8, 4.8], "r²SCAN+rVV10": [-2.01, 0.0, 4.9, 4.8, 4.8], "optB88-vdW": [-1.71, 0.0, 4.9, 4.8, 4.8], "RPBE": [-0.44, 0.0, 4.9, 4.8, 4.5]}, {"step": "Zn(C2H5)2* → Zn(C2H5)* + C2H5*", "times": "2", "rev-vdW-DF2": [-0.85, 0.04, 12.4, 12.4, 12.4], "r²SCAN+rVV10": [-0.85, 0.09, 11.8, 12.0, 12.1], "optB88-vdW": [-0.76, 0.01, 12.6, 12.6, 12.6], "RPBE": [-0.85, 0.0, 13.0, 13.1, 13.1], "bonds_at_the_saddle": "Zn–C 2.63 Å", "log10_prefactor": 12.7}, {"step": "ZnI2* → ZnI* + I*", "rev-vdW-DF2": [-0.41, 0.03, 11.8, 11.9, 11.9], "r²SCAN+rVV10": [-0.41, 0.04, 11.8, 11.8, 11.9], "optB88-vdW": [-0.41, 0.02, 11.9, 11.9, 12.0], "RPBE": [-0.46, 0.03, 11.8, 11.9, 11.9], "bonds_at_the_saddle": "Zn–I 3.62 Å", "log10_prefactor": 12.2}, {"step": "C2H5* → C2H4* + H*", "rev-vdW-DF2": [-0.55, 0.3, 10.9, 11.3, 11.5], "r²SCAN+rVV10": [-0.61, 0.33, 10.5, 11.0, 11.3], "optB88-vdW": [-0.51, 0.34, 10.5, 10.9, 11.3], "RPBE": [-0.42, 0.35, 10.3, 10.8, 11.1], "bonds_at_the_saddle": "C–H 1.54 Å", "log10_prefactor": 13.9}, {"step": "C2H5* → CH3CH* + H*", "rev-vdW-DF2": [-0.35, 0.59, 8.4, 9.3, 9.9], "r²SCAN+rVV10": [-0.38, 0.63, 7.9, 8.9, 9.6], "optB88-vdW": [-0.32, 0.63, 8.0, 8.9, 9.6], "RPBE": [-0.28, 0.63, 8.0, 9.0, 9.6], "bonds_at_the_saddle": "C–H 1.62 Å", "log10_prefactor": 14.5}, {"step": "C2H4* → C2H4(g)", "rev-vdW-DF2": [1.79, 1.79, -2.3, 1.1, 3.4], "r²SCAN+rVV10": [2.04, 2.04, -4.9, -1.0, 1.6], "optB88-vdW": [1.66, 1.66, -0.9, 2.2, 4.4], "RPBE": [0.95, 0.95, 6.7, 8.5, 9.7], "log10_prefactor": 16.9}, {"step": "CH3CH* → CH3C* + H*", "rev-vdW-DF2": [-0.75, 0.19, 12.7, 13.0, 13.1], "r²SCAN+rVV10": [-0.83, 12.9, 13.1, 13.1], "optB88-vdW": [-0.77, 0.2, 12.6, 13.0, 13.1], "RPBE": [-0.84, 0.09, 13.0, 13.1, 13.1], "bonds_at_the_saddle": "C–H 1.47 Å", "log10_prefactor": 14.7}, {"step": "CH3C* → CH2C* + H*", "rev-vdW-DF2": [-0.14, 0.54, 8.0, 8.7, 9.3], "r²SCAN+rVV10": [-0.2, 0.55, 7.9, 8.7, 9.3], "optB88-vdW": [-0.08, 0.6, 7.3, 8.2, 8.9], "RPBE": [0.08, 0.68, 6.5, 7.6, 8.3], "bonds_at_the_saddle": "C–H 1.61 Å", "log10_prefactor": 13.5}, {"step": "CH2C* → CHC* + H*", "rev-vdW-DF2": [-0.94, 0.1, 11.7, 11.8, 11.9], "r²SCAN+rVV10": [-1.05, 0.08, 11.9, 12.0, 12.1], "optB88-vdW": [-0.9, 0.13, 11.4, 11.6, 11.7], "RPBE": [-0.88, 0.14, 11.3, 11.5, 11.7], "bonds_at_the_saddle": "C–H 1.19 Å", "log10_prefactor": 12.7}, {"step": "CHC* → C2* + H*", "rev-vdW-DF2": [-0.15, 1.0, 3.8, 5.5, 6.6], "r²SCAN+rVV10": [-0.21, 3.6, 5.3, 6.5], "optB88-vdW": [-0.14, 1.05, 3.3, 5.1, 6.3], "RPBE": [-0.1, 1.05, 3.3, 5.0, 6.3], "bonds_at_the_saddle": "C–H 1.39 Å", "log10_prefactor": 14.3}, {"step": "ZnI* → Zn* + I*", "rev-vdW-DF2": [-0.25, 0.0, 12.1, 12.1, 12.2], "r²SCAN+rVV10": [-0.28, 0.03, 11.8, 11.9, 11.9], "optB88-vdW": [-0.25, 0.0, 12.2, 12.2, 12.2], "RPBE": [-0.27, 0.0, 12.2, 12.2, 12.2], "bonds_at_the_saddle": "Zn–I 3.47 Å", "log10_prefactor": 12.2}, {"step": "Zn(C2H5)* + I* → Zn(C2H5)I(g)", "times": "2", "note": "No minimum was found for Zn(C2H5)I*, whose pieces stand for it.", "rev-vdW-DF2": [2.93, 2.93, -14.1, -8.8, -5.2], "r²SCAN+rVV10": [3.22, 3.22, -17.2, -11.4, -7.3], "optB88-vdW": [2.92, 2.92, -14.0, -8.8, -5.1], "RPBE": [1.9, 1.9, -3.1, 0.2, 2.5], "log10_prefactor": 16.9}, {"step": "C2* → 2 C*", "rev-vdW-DF2": [0.13, 1.78, -5.2, -2.0, 0.3], "r²SCAN+rVV10": [0.1, 1.82, -5.6, -2.3, 0.1], "optB88-vdW": [0.21, 1.78, -5.1, -1.9, 0.4], "RPBE": [0.35, 1.74, -4.7, -1.5, 0.7], "bonds_at_the_saddle": "C–C 2.06 Å", "log10_prefactor": 13.7}, {"step": "C* + O* → CO*", "times": "2", "rev-vdW-DF2": [1.73, 2.56, -13.8, -9.0, -5.7], "r²SCAN+rVV10": [1.88, 2.79, -16.1, -11.0, -7.4], "optB88-vdW": [1.71, 2.54, -13.5, -8.8, -5.5], "RPBE": [1.4, 2.42, -12.3, -7.8, -4.7], "bonds_at_the_saddle": "C–O 1.88 Å", "log10_prefactor": 13.5}, {"step": "CO* → CO(g)", "times": "2", "rev-vdW-DF2": [1.97, 1.97, -4.7, -1.1, 1.4], "r²SCAN+rVV10": [2.17, 2.17, -6.7, -2.8, -0.1], "optB88-vdW": [1.91, 1.91, -4.0, -0.5, 1.8], "RPBE": [1.45, 1.45, 0.9, 3.5, 5.3], "log10_prefactor": 16.2}, {"step": "2 H* → H2*, with no saddle by assumption", "times": "3", "note": "Many starts of H2* fell apart as they relaxed on the learned potential PET-MAD, so the simulation lets it split and rejoin with no saddle, beside any path that has one. DFT didn't test that.", "reaction_energy_eV": {"rev-vdW-DF2": 1.01, "r²SCAN+rVV10": 1.13, "optB88-vdW": 0.99, "RPBE": 0.95}}, {"step": "H2* → H2(g)", "times": "3", "rev-vdW-DF2": [0.4, 0.4, 10.5, 11.1, 11.6], "r²SCAN+rVV10": [0.49, 0.49, 9.5, 10.3, 10.9], "optB88-vdW": [0.35, 0.35, 11.0, 11.6, 11.9], "RPBE": [0.21, 0.21, 12.6, 12.8, 13.0], "log10_prefactor": 14.7}]}]}, "competing_reactions": {"fastest_steps_of_each_reactant_and_ligand": {"MoO2I2*": [{"step": "MoO2I2* → MoO2* + 2 I*, with no saddle by assumption", "note": "Many starts of MoO2I2* fell apart as they relaxed on the learned potential PET-MAD, so the simulation lets it split and rejoin with no saddle, beside any path that has one. DFT didn't test that.", "reaction_energy_eV": {"rev-vdW-DF2": -0.54, "r²SCAN+rVV10": -0.49, "optB88-vdW": -0.56, "RPBE": -0.6}}, {"step": "MoO2I2* → MoO2I* + I*", "values": "as above"}, {"step": "MoO2I2* → MoOI2* + O*", "rev-vdW-DF2": [-0.27, 0.42, 8.5, 9.2, 9.8], "r²SCAN+rVV10": [-0.24, 0.45, 8.2, 9.0, 9.6], "optB88-vdW": [-0.32, 0.4, 8.7, 9.4, 10.0], "RPBE": [-0.33, 0.38, 8.9, 9.6, 10.1], "bonds_at_the_saddle": "Mo–O 2.69 Å", "log10_prefactor": 12.9}, {"step": "MoO2I2* → MoO2I2(g)", "rev-vdW-DF2": [6.28, 6.28, -47.5, -35.9, -27.9], "r²SCAN+rVV10": [7.0, 7.0, -55.2, -42.3, -33.3], "optB88-vdW": [6.14, 6.14, -46.0, -34.7, -26.9], "RPBE": [4.01, 4.01, -23.3, -16.0, -10.9], "log10_prefactor": 19.3}], "Zn(C2H5)2*": [{"step": "Zn(C2H5)2* → Zn(C2H5)* + C2H5*", "values": "as above"}, {"step": "Zn(C2H5)2* + MoO2I2* → MoO2I* + Zn(C2H5)* + C2H5* + I*", "note": "Its top isn't a converged saddle, but is held where a learned potential's was. No minimum was found for Zn(C2H5)2I*, whose pieces stand for it.", "rev-vdW-DF2": [-1.21, 1.2, 3.1, 4.4], "r²SCAN+rVV10": [-1.15, 1.06, 0.8, 2.7, 4.1], "optB88-vdW": [-1.14, 1.05, 0.9, 2.8, 4.2], "RPBE": [-1.24, 1.35, -2.3, 0.2, 1.9], "log10_prefactor": 12.1}, {"step": "Zn(C2H5)2* → Zn(C2H5)2(g)", "rev-vdW-DF2": [1.69, 1.69, -1.0, 2.0, 4.2], "r²SCAN+rVV10": [2.01, 2.01, -4.5, -0.8, 1.7], "optB88-vdW": [1.71, 1.71, -1.2, 1.9, 4.0], "RPBE": [0.44, 0.44, 12.2, 13.0, 13.1], "log10_prefactor": 16.9}], "C2H5*": [{"step": "C2H5* → C2H4* + H*", "values": "as above"}, {"step": "C2H5* → CH3CH* + H*", "values": "as above"}, {"step": "C2H5* → CH2* + CH3*", "rev-vdW-DF2": [-0.38, 1.25, 1.6, 3.8, 5.4], "r²SCAN+rVV10": [-0.49, 1.35, 0.5, 2.9, 4.6], "optB88-vdW": [-0.35, 1.22, 1.9, 4.1, 5.6], "RPBE": [-0.28, 1.26, 1.4, 3.7, 5.3], "bonds_at_the_saddle": "C–C 2.16 Å", "log10_prefactor": 14.8}]}, "the_precursor_alone": {"about": "One dose and purge of the precursor on the clean face at 400 °C, in rev-vdW-DF2's simulation.", "gases_given_off_less_taken_up_per_nm2": {"MoO2I2(g)": -11, "MoOI3(g)": 7.0, "I2(g)": 0.067, "MoOI2(g)": 0.014}, "doubt": "For its gases to leave at 400 °C, the model's crowding has to weaken their binding: MoOI3's by at least 4.2 eV. On a real face they may stay, or react in another way.", "one_of_its_routes": "MoO2I2(g) → 1/3 Mo(s) + 2/3 MoOI3(g) + 4/3 O*", "steps": [{"step": "MoO2I2(g) → MoO2I2*", "values": "as above"}, {"step": "MoO2I2* → MoOI2* + O*", "times": "2/3", "values": "as above"}, {"step": "MoO2I2* → MoO2* + 2 I*, with no saddle by assumption", "times": "1/3", "values": "as above"}, {"step": "MoOI2* + I* → MoOI3*", "times": "2/3", "rev-vdW-DF2": [0.24, 0.45, 7.8, 8.6, 9.2], "r²SCAN+rVV10": [0.24, 0.51, 7.1, 8.1, 8.7], "optB88-vdW": [0.25, 0.44, 7.9, 8.7, 9.3], "RPBE": [0.32, 0.48, 7.4, 8.3, 9.0], "bonds_at_the_saddle": "Mo–I 3.12 Å", "log10_prefactor": 12.5}, {"step": "MoOI3* → MoOI3(g)", "times": "2/3", "rev-vdW-DF2": [6.97, 6.97, -54.2, -41.4, -32.4], "r²SCAN+rVV10": [7.53, 7.53, -60.1, -46.3, -36.6], "optB88-vdW": [6.79, 6.79, -52.3, -39.8, -31.1], "RPBE": [4.58, 4.58, -28.7, -20.4, -14.5], "log10_prefactor": 19.9}, {"step": "MoO2* → MoO* + O*", "times": "1/3", "values": "as above"}, {"step": "MoO* → Mo(s) + O*, as at a kink, with no saddle by assumption", "times": "1/3", "values": "as above"}]}, "by_thermodynamics": {"about": "Each reactant's most favourable overall reaction by itself or with the film, whatever its rate, among the calculated solids and this network's gases, by rev-vdW-DF2's free energy at 300 °C.", "MoO2I2": {"reaction": "Mo(s) + MoO2I2(g) → MoI2(s) + MoO2(s)", "electronic energy, and free energy at 200, 300 and 400 °C with each gas at 1 bar, in eV": {"rev-vdW-DF2": [-2.69, -1.48, -1.24, -1.01], "r²SCAN+rVV10": [-3.13, -1.92, -1.68, -1.45], "optB88-vdW": [-2.95, -1.74, -1.5, -1.27], "RPBE": [-0.73, 0.47, 0.71, 0.95]}, "agreement": "The functionals disagree on the sign at 300 °C, where they differ by up to 2.39 eV, or 186% of its mean size."}, "Zn(C2H5)2": {"reaction": "8 Mo(s) + Zn(C2H5)2(g) → 4 Mo2C(s) + Zn(s) + 5 H2(g)", "electronic energy, and free energy at 200, 300 and 400 °C with each gas at 1 bar, in eV": {"rev-vdW-DF2": [-1.86, -4.88, -5.28, -5.71], "r²SCAN+rVV10": [-1.35, -4.37, -4.78, -5.2], "optB88-vdW": [-1.65, -4.67, -5.07, -5.5], "RPBE": [-0.22, -3.24, -3.64, -4.07]}, "agreement": "The functionals agree on the sign at 300 °C, where they differ by up to 1.64 eV, or 35% of its mean size."}}, "decomposition_in_the_gas": {"method": "Single points in Gaussian bases in our DFT code, on PBE0-D3(BJ) structures, for the single steps that a search with the learned potential OrbMol-v2 found likeliest. Saddles have transition-state theory's rates, and bonds that break without one a ceiling, from rejoining at every collision. The rates are for 10 Pa of the vapour in 100 Pa of N2, and are forward ones alone, so less is lost where the products rejoin. Surfaces, chains and routes of several steps aren't counted, and can be far faster. Against 5 measured rates of silanes' and aluminium alkyls' eliminations at high pressure, the rates were off by a mean factor of 18.1 in ωB97M-V, 19.8 in PBE0-D3(BJ) and 86.0 in r²SCAN-D4. As free-energy barriers, in ωB97M-V, 8 differences between them of over 0.2 eV (0.68 on average) were 29% off, and 100% had the right sign. So ωB97M-V missed our pass mark (tenfold, with differences under 50% off and 85% right in sign). No transition metal's rate was checked, nor the slowing at low pressure. These rates aren't in the simulation.", "MoO2I2": {"fastest_at_400_°C": "MoO2I2 → MoO2I + I", "log10 of a ceiling on the calculated channels' forward rate per second at 200, 300 and 400 °C": {"ωB97M-V": [-12.8, -8.4, -5.3], "PBE0-D3(BJ)": [-15.4, -10.5, -7.0], "r²SCAN-D4": [-16.6, -11.4, -7.8], "ωB97M(2)": [-16.1, -11.0, -7.5], "CCSD(T)": [-15.3, -10.3, -6.9]}}, "Zn(C2H5)2": {"fastest_at_400_°C": "Zn(C2H5)2 → Zn(C2H5) + C2H5", "doubts": ["The total lacks Zn(C2H5)2 → Zn(CH3CH) + C2H6, which has no rate but may be faster."], "log10 of a ceiling on the calculated channels' forward rate per second at 200, 300 and 400 °C": {"ωB97M-V": [-8.5, -4.7, -1.7], "PBE0-D3(BJ)": [-8.0, -4.0, -0.7], "r²SCAN-D4": [-6.4, -2.9, 0.0], "ωB97M(2)": [-8.7, -5.0, -2.1], "CCSD(T)": [-8.4, -4.7, -2.1]}}}}, "simulated_growth": {"about": "Simulated every 25 °C. Growth is the metal's atoms a nm² in the last cycle, and counts from 0.15. It's unlimited, as in chemical vapour deposition, if it's over 30 or if a dose of the precursor by itself still deposits over a quarter as much after 200 to 1,900 s of it, on the shared steps, which lack any traps or routes that this cycle's add. That deposit may then still be changing, by tenfold or more. What one reactant deposits otherwise is named at about that share, and etching is a net loss of the metal. Such rates assume an endless supply of gas. Self-limited growth needn't be saturated, since the cycle may clear the residues that stop a reactant by itself. A window is where growth is self-limited, the metal's share of the deposit is within 9 at.% of the film's, the precursor doesn't go on depositing with its residues, and no foreign solid is named. One is named only if it's favoured at the end of every dose (in unlimited growth, of the precursor's), among the elements and the incomplete set of compounds, nearly all binary, that were calculated. The face also has to hold over one atom a nm² of each of its foreign elements, even if only in whole ligands, so a solid may be favoured within a window too. Of several, the one that gains most for each of its atoms is named, though another may be more stable. Where the cycles swing, and no solid passes that test in all of them, one that passes it in over half of them is named. All four functionals put every checked deposition from a halide, a carbonyl or RuO4 too far uphill, by about half of its enthalpy's mean size, so a lack of growth, or etching, may be false even where they agree.", "doubt": "Zn leaves as fast as its vapour pressure in the model allows at 200 °C in r²SCAN+rVV10. That rate is an upper bound, and the pressure can be several powers of ten off, so any etching, onset or end of growth there is unsure. In rev-vdW-DF2 MoO2I2's dose is over 10,000 times its vapour pressure at 50 to 75 °C, so it would probably just condense there. The model doesn't let it, so any growth there may be false. Near or below the simulated amounts of O*, DFT's layers rebuild the face or react, so their saturation is unsure, and a real face may go on reacting.", "rev-vdW-DF2": {"outcomes": {"50 to 75 °C": "no growth of Mo, with solid Mo2C favoured", "100 °C": "no growth of Mo, with solid MoC favoured", "125 to 650 °C": "no growth of Mo, with solid C favoured"}, "°C": [100, 150, 200, 250, 300, 350, 400], "Mo in a cycle": [0.015, 0, 0, 0, 0, 0, 0], "Mo from the precursor alone": [0, 0, 0, 0, 0.0086, 0, 0], "at_400_°C_where_the_cycles_give_no_growth": {"left_on_each_nm2": {"C2*": 6.7, "C*": 0.86, "Zn(C2H5)*": 0.059}}}, "r²SCAN+rVV10": {"outcomes": {"50 to 75 °C": "no growth of Mo, with solid MoO2 favoured", "100 °C": "no growth of Mo, with solid Mo2C favoured", "125 °C": "no growth of Mo, with solid MoC favoured", "150 °C": "the cycles deposit an excess of the co-reactant's metal, with solid MoC favoured", "175 to 400 °C": "no growth of Mo, with solid C favoured", "425 to 475 °C": "no growth of Mo, with solid MoO2 favoured", "500 to 650 °C": "no growth of Mo, with solid C favoured"}, "°C": [100, 150, 200, 250, 300, 350, 400], "Mo in a cycle": [0, 0, 0, 0, 0, 0, 0], "Zn in a cycle": [0, 1.6, -0.049, 0, 0, 0, 0], "Mo from the precursor alone": [0, 0, 0, 0.027, 0, 0, 0], "still_changing_in_the_last_cycle": "175 °C", "where_the_layer_swings_from_cycle_to_cycle_so_that_the_last_ones'_mean_is_given": "350 °C", "at_400_°C_where_the_cycles_give_no_growth": {"most_limiting_step": "None was confirmed. Making C2* + O* → CCO* ten times faster both ways raises the growth a few cycles later from 2.1e-05 to 0.0016, the most of 31 tried that pile up no residue, but that gain fades. Over the last 20 of 200 more cycles the mean growth is about 0 with that haste, and about 0 without. No other step was followed so long."}}, "optB88-vdW": {"outcomes": {"50 to 75 °C": "no growth of Mo, with solid Mo2C favoured", "100 °C": "no growth of Mo, with solid MoO2 favoured", "125 to 525 °C": "no growth of Mo, with solid C favoured", "550 °C": "self-limited growth, with solid C favoured", "575 to 650 °C": "self-limited growth"}, "°C": [100, 150, 200, 250, 300, 350, 400], "Mo in a cycle": [0, 0, 0, 0, 0, 0, 0], "Mo from the precursor alone": [0, 0, 0.012, 0.025, 0, 0, 0], "still_changing_in_the_last_cycle": "400 °C", "at_400_°C_where_the_cycles_give_no_growth": {"left_on_each_nm2": {"C2*": 6.6, "C*": 1.0, "Zn(C2H5)*": 0.1}, "most_limiting_step": "C2H5* → C2H4* + H*, in the dose and purge of Zn(C2H5)2. Its barrier on the bare face is 0.34 eV. Made ten times faster both ways, it raises the growth a few cycles later from 1.4e-08 to 0.00061, the most of 36 tried that pile up no residue. Over the last 20 of 200 more cycles the mean growth is 0.00076 with that haste, and 6e-08 without."}}, "RPBE": {"outcomes": {"50 to 125 °C": "no growth of Mo, with solid Mo2C favoured", "150 to 525 °C": "no growth of Mo"}, "°C": [100, 150, 200, 250, 300, 350, 400], "Mo in a cycle": [0, 0, 0, 0, 0, 0, 0], "Mo from the precursor alone": [0, 0, 0, 0, 0, 0, 0]}, "rev-vdW-DF2, if every adsorbate crowds every other": {"50 °C": "no growth of Mo, with solid MoO2 favoured", "75 to 250 °C": "no growth of Mo", "275 to 650 °C": "no growth of Mo, with solid MoO2 favoured"}, "rev-vdW-DF2, if a metal atom can join or leave the film with one halogen, as at a kink": {"50 to 75 °C": "no growth of Mo, with solid Mo2C favoured", "100 °C": "no growth of Mo, with solid MoC favoured", "125 to 650 °C": "no growth of Mo, with solid C favoured"}}, "one_simulated_cycle": {"about": "Cycle 100 of rev-vdW-DF2's simulation at 400 °C, on each nm². Only the largest amounts are given.", "doses": [{"dose": "MoO2I2", "gases_given_off_less_taken_up": {"Zn(g)": 0.033, "C2H6(g)": 0.015, "C2H4(g)": 0.015}, "left_after_its_purge": {"C2*": 6.7, "C*": 0.86}}, {"dose": "Zn(C2H5)2", "gases_given_off_less_taken_up": {"C2H4(g)": 16, "Zn(C2H5)2(g)": -16, "Zn(g)": 16, "C2H6(g)": 16, "H2(g)": 0.15, "CO(g)": 0.0068}, "left_after_its_purge": {"C2*": 6.7, "C*": 0.86, "Zn(C2H5)*": 0.059}}], "atoms_still_piling_up_in_each_cycle": {"H": 0.027, "C": 0.017}}, "simulated_window_up_to_400_°C": {"rev-vdW-DF2": "none", "r²SCAN+rVV10": "none", "optB88-vdW": "none", "RPBE": "none", "agreement": "No functional has one.", "rev-vdW-DF2, if every adsorbate crowds every other": "none", "rev-vdW-DF2, if the steps whose tops weren't found have no barrier": "none", "rev-vdW-DF2, if a metal atom can join or leave the film with one halogen, as at a kink": "none"}}